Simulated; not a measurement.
{"formula": "CuFeV2O7", "space_group": "C2", "property": "magnetic ordering temperature, exchange couplings and magnons", "method": {"name": "r²SCAN+U (U = 2.5 eV on Fe and 1 eV on V) fit to collinear orders' energies, with a classical Monte Carlo", "program": "The DFT code and UppASD 6.0.2", "known_error": "On oxides and fluorides with a U it was mostly too low, and came within a quarter of the measured ordering temperature for 7 of 9 in our first test but only 1 of 11 in a second, where it gave 0.1 to 2 times the measured one, and it was far too high for a ferromagnetic iodide."}, "notes": ["The couplings are from the energies of collinear orders, with the relaxed crystal held. 10 runs were made, in cells of up to 22 atoms. The k-meshes have 72 to 84 points.", "They are fitted to E = −Σ J e·e over pairs of unit vectors, so a positive J favours parallel spins. There are 5 couplings, out to 7.2 Å, which take in those of longer bonds. They have as many terms as there are energies, so nothing tests the fit.", "The magnons are from linear spin-wave theory without anisotropy.", "The Curie–Weiss temperature is much rougher than an ordering temperature, and can have the wrong sign where couplings compete.", "A coupling's neighbours are the number of such pairs that an atom of its first site has, on average.", "With the same couplings, quantum spins S would have mean-field and Curie–Weiss temperatures (S + 1)/S times as large as these classical ones.", "With a U the couplings and magnons may still be too strong. Classical spins order too low, which can hide that in the temperature.", "The remaining notes are on the crystal's structure and ground state.", "r²SCAN binds monovalent Cu in oxides too weakly against divalent Cu and the metal, by about 0.1 eV for each Cu atom in our test against measurement. So it makes Cu₂O unstable against CuO and Cu, though the real one is stable.", "In our tests on oxides, the gap in r²SCAN with a U missed measured ones by 0.5 eV on average, and was about as often too wide as too narrow.", "r²SCAN+U can choose the wrong magnetic order, or give one to a crystal that really has none."], "values": {"neel_temperature_K": 18, "mean_field_temperature_K": 31, "curie_weiss_temperature_K": -35, "model_keeps_the_order": true, "magnon_bandwidth_meV": 3.8, "fastest_magnon_speed_km_per_s": 2.1, "slowest_magnon_speed_km_per_s": 0.83, "mean_spins_with_what_they_induce_μB": {"Fe": 5.0}, "chief_couplings": [{"pair": "Fe–Fe", "distance_Å": 4.95, "neighbours": 2, "spins": "opposed", "J_meV": -3.08}, {"pair": "Fe–Fe", "distance_Å": 5.32, "neighbours": 4, "spins": "opposed", "J_meV": -0.58}, {"pair": "Fe–Fe", "distance_Å": 6.6, "neighbours": 4, "spins": "parallel", "J_meV": -0.25}, {"pair": "Fe–Fe", "distance_Å": 6.81, "neighbours": 2, "spins": "parallel", "J_meV": 0.24}, {"pair": "Fe–Fe", "distance_Å": 7.23, "neighbours": 2, "spins": "opposed", "J_meV": -0.05}]}, "structure": {"cell": {"a": 6.806, "b": 8.171, "c": 4.951, "beta": 105.97}, "sites": [["Cu", "2a", 0, 0, 0], ["Fe", "2a", 0, 0.3726, 0], ["V", "4c", 0.2161, 0.7196, 0.4058], ["O", "2b", 0, 0.7921, 0.5], ["O", "4c", 0.0966, 0.1917, 0.2797], ["O", "4c", 0.158, 0.5353, 0.2584], ["O", "4c", 0.2493, 0.8609, 0.1612]], "relaxed_in": "r²SCAN+U (U = 2.5 eV on Fe and 1 eV on V)", "starting_structure": "a calculated one from the Open Quantum Materials Database"}, "ground_state": {"method": "r²SCAN+U", "program": "dft", "energy_above_hull_meV_per_atom": 12, "magnetic_order": "antiferromagnetic"}, "notes_on_the_results": {"notes": ["All of one atom's couplings add up to: Fe +8.04 meV. In such a sum each counts as positive where it favours this order. In the model, parallel spins lie 8.6 meV per spin above this order, with the structure held.", "In the model this order is stable against every small turn, so no spiral, canting or other order lies lower."]}, "run_times": {"this_property": ["r²SCAN+U single point, 10 runs (22 atoms, spin-polarised): from 16 s (72 k-points) to 39 s (84 k-points) on 16 vCPUs (AMD EPYC), summing to 4.5 min.", "UppASD, classical Heisenberg Monte Carlo temperature scan with the model's ground state and spin waves (2 spins and 14 couplings per cell, supercells of some thousands of spins): 29 s on 16 vCPUs (AMD EPYC).", "Together these used 79 vCPU-minutes."]}}